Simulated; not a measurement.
{"formula": "La3ONS2", "space_group": "C2/m", "property": "point defect", "of": {"defect": "Zr on La's site", "site": ["La", "4i", 0.3854, 0, 0.0481]}, "method": {"name": "r²SCAN supercell at one k-point, searched from several starting structures in PBEsol, relaxed in VASP, given its energies by single points in our DFT code, corrected for its size, and set against HSE06's band edges", "program": "VASP 6.6.1 for the supercells' structures, with our DFT code for their energies, our DFT code for the band edges and the permittivity, and pydefect 0.10.1 for the correction", "known_error": "Twenty donors' levels were 0.15 eV from measured ones on average, but the seven deeper than 0.1 eV were 0.4 off and the worst 1.4; formation energies were 0.5 eV off for Schottky and Frenkel pairs, nearly all in halides, and a like calculation of neutral oxygen vacancies was 0.8 eV off. All those tests but the oxygen vacancies' had VASP's energies for the supercells, and not our DFT code's. The cells weren't relaxed again in our DFT code, which would usually change the energies only slightly."}, "notes": ["Charges from +1 to −1 were calculated, in a supercell of 56 atoms whose images lie 10.0 Å apart. There, at one mean-value k-point, away from Γ, VASP relaxed twelve defect structures with PBEsol, and then, with r²SCAN, the best at each charge that the defect held. A relaxation stops, often at its first step in the second functional, once it is predicted to gain under 4 meV more in the first or 8 meV in the second, and that gain is counted. One that runs out of steps may have up to 50 meV left. The size correction (after Kumagai and Oba) uses a static permittivity of 15.0 to 19.7 by axis. Of three sites it is on the one that is lowest at a charge of +1, by 0.21 and 0.50 eV in PBEsol. Its other charges were started only there, and on another site its levels may differ.", "The remaining notes are on the crystal's structure and ground state.", "The gap in r²SCAN is typically 20 to 30% too narrow, by our tests."], "caution": "Some of these results are doubtful; see the notes after them.", "values": {"host_band_gap_eV": 2.93, "stable_charges": [1, 0], "further_charges_may_be_stable": true, "transition_levels": [{"charges": "+1/0", "above_valence_band_eV": 2.88, "below_conduction_band_eV": 0.04, "kind": "shallow donor"}], "formation_energy_with_fermi_level_at_valence_band_top_eV": {"+1": -1.01, "0": 1.87}, "formation_energy_with_fermi_level_in_mid_gap_eV": 0.45, "growth_for_these_energies": {"favours_the_defect": "most", "chemical_potentials_from_elements_at_0_K_eV": {"Zr": -2.11, "La": -1.7}, "in_equilibrium_with": ["solid La₄N₂S₃ from the Materials Project", "solid ZrN from our own calculations", "solid La₃NS₃ from the Materials Project"]}}, "structure": {"cell": {"a": 15.88, "b": 4.091, "c": 10.07, "beta": 97.78}, "sites": [["La", "4i", 0.0447, 0, 0.2696], ["La", "4i", 0.2014, 0, 0.6706], ["La", "4i", 0.3854, 0, 0.0481], ["O", "4i", 0.4663, 0, 0.8565], ["N", "4i", 0.1013, 0, 0.8105], ["S", "4i", 0.2108, 0, 0.1552], ["S", "4i", 0.369, 0, 0.5235]], "relaxed_in": "r²SCAN", "starting_structure": "a calculated one, made by putting other elements into a structure from the Materials Project or the Crystallography Open Database and relaxing it with the learned potential PET-OMat"}, "ground_state": {"method": "r²SCAN", "program": "our DFT code", "energy_above_hull_meV_per_atom": 4, "magnetic_order": "none"}, "notes_on_the_results": {"notes": ["Aligned by the mean electrostatic potential, HSE06's valence-band top lies 0.47 eV below r²SCAN's, and its conduction-band bottom 0.16 eV above r²SCAN's, whose gap is 2.29 eV with the supercell's settings. Unless it is said below, a deep level stays put while those edges move, so its depth changes by that edge's shift.", "The formation energies and levels are from single points in our DFT code with r²SCAN, at the same k-point, on the structures that VASP relaxed: the perfect cell's and the defect's at a charge of +1. The elements' energies are our DFT code's too, as the chemical potentials are. The structures, the spins, the orbitals that decide which states count and the band masses are VASP's. So are r²SCAN's own gap and band edges above.", "The level (+1/0) is shallow: no deeper state of its electron was found by a search that began in PBEsol, and a hydrogen-like model with a calculated band mass of 1 free-electron masses binds it by roughly 0.045 eV.", "At a charge of +1, it has 2 O at 2.07 to 2.14 Å, 2 N at 2.11 Å and 1 S at 3.29 Å, where La had 2 O at 2.42 to 2.46 Å, 2 N at 2.49 Å and 3 S at 3.11 to 3.14 Å (of which 2 S are now 3.38 to 3.41 Å away), and lies 0.4 Å off the site.", "These energies put the crystal 4 meV per atom above its competing phases of other formulas, which is within the functional's error, so it is taken as level with them, which narrows the chemical potentials' range or fixes them.", "Where Zr has a partly filled d or f shell, its levels are less sure, since r²SCAN misplaces such a shell. Much of the conduction-band bottom lies on La, whose 4f levels r²SCAN misplaces, so the defect's levels are less sure than usual. At a charge of −1 the extra electrons spread widely from each of the search's usual starting structures that settled in PBEsol, whose conduction band lies too low. So four distorted starting structures were relaxed again at a k-point where that band lies 0.07 eV higher. None gave a settled structure with those electrons localised in the gap. A DX centre isn't ruled out.", "N₂ and O₂ are taken as no richer than at 1000 K and 1 bar, and all else is at 0 K. With the Fermi level less than 1.01 eV above the valence-band top its energy is below zero, so it would form until it had pushed the Fermi level back.", "Only the nearest neighbours are listed, so longer bonds may be left out. HSE06 often makes so wide a gap too narrow, by a few tenths of an eV or, in the widest, by over 2 eV, so levels may lie further from one edge or both than is given, and one just inside the true gap may be missed. The edges' error also passes into the formation energies of charged states, and of those with a shallow or localised carrier."]}, "run_times": {"this_property": ["Our DFT code, r²SCAN single point (14 atoms, 36 k-points): 15 s on 4 vCPUs (Intel Xeon).", "Our DFT code, HSE06 single point with band energies (14 atoms, 36 k-points, bands at 3 k-points): 3.4 min on 16 vCPUs (Intel Xeon).", "Our DFT code, r²SCAN single point with band energies (14 atoms, 60 k-points, bands at 4 k-points): 25 s on 4 vCPUs (Intel Xeon).", "Our DFT code, r²SCAN DFPT Γ-point phonons, permittivity and Born charges with their ground state (14 atoms, 60 k-points, further k-points of its own for the field's response): 52 s on 16 vCPUs (AMD EPYC).", "pydefect, finite-size charge corrections, 11 runs: 2 to 3 s each on 4 vCPUs, summing to 25 s.", "Our DFT code, r²SCAN single point, 2 runs (56 atoms, 1 k-point): 62 s and 64 s (charged cell) on 4 vCPUs (Intel Xeon).", "Its runs, timed or not, include those on the perfect crystal, and any on an element, but not those behind its hull of competing phases."]}}